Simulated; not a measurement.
{"reaction": "AsEt3 → AsHEt2 + C2H4", "what": "β-Hydride elimination from Et in triethylarsine, in the gas", "ligands": {"Et": "ethyl"}, "about": "Each species is calculated as one uncharged molecule in vacuum, in its lowest form found, whatever its form in a real solid, liquid or vapour. Molecules are chosen to fill series, and some have never been made.", "series": ["β-Hydride elimination from Et in MEt3, in the gas", "β-Hydride elimination from X in AsX3, in the gas"], "method": {"program": "The DFT code, in Gaussian basis sets, with all electrons and scalar relativity (X2C).", "structures": "Shapes, conformers and spins were searched with the learned potential OrbMol-v2. The lowest few of each spin were then relaxed in PBE0-D3(BJ), which also gave the harmonic vibrations. That used x2c-TZVPPall on C and H, and the energies' basis on other atoms.", "energies": "Single points on those structures, each with a search for lower electronic states, in x2c-TZVPPall (quadruple zeta from K on) with added diffuse functions, and with no counterpoise correction. Open shells are unrestricted, and so is a singlet where that lowers it. Each species has the spin that is lowest in ωB97M-V, which is the main method. ωB97M(2) is a double hybrid.", "CCSD(T)": "On restricted Hartree–Fock orbitals, in x2c-TZVPPall, plus MP2's change on going to x2c-QZVPPall with added diffuse functions. Hf to Hg instead have cc-pwCVTZ-PP and cc-pwCVQZ-PP, with core potentials. The valence is correlated, with any shells just under it, and the rest is frozen. It isn't extrapolated to a complete basis.", "thermal_terms": "An ideal gas at 1 bar, of rigid rotors with PBE0-D3(BJ)'s unscaled harmonic vibrations. The entropy of modes under about 100 cm⁻¹ is damped by Grimme's formula. Only one conformer counts, so entropies and free energies of floppy molecules are rough. All the methods share these terms, and the spin–orbit shift.", "charges_and_bond_orders": "Intrinsic charges and spin populations come from the DFT code's own form of intrinsic atomic orbitals, and bond orders are Wiberg–Mayer indices in similar orbitals.", "spin_orbit_coupling": "Only degenerate radicals' first-order lowering is counted, from their PBE0 orbitals, or for a free atom from the DFT code's built-in PBE atom."}, "check_against_measurements": "This kind of step is unchecked, as the check had no such case. On 16 measured enthalpies of reductive elimination (of H2, CH4, SiH4 or a halogen, mostly from groups 13 and 14), ωB97M-V is off by a mean of 11 kJ/mol (3.7%), and passes the marks that were set beforehand.", "check_of_the_search": "Of 139 random reactions that were searched again, with 2.5 times the effort and other random starts, 0 of 263 species and 2 of 32 saddles came out over 4 kJ/mol lower. The largest fall in a barrier was 41 kJ/mol (13%). The reaction enthalpies moved by a mean of 0.1 kJ/mol (0.04%). That leaves out 1 whose repeat hadn't ended.", "products_less_reactants": {"enthalpy_at_298_K_kJ_per_mol": {"ωB97M-V": 109.3, "PBE0-D3(BJ)": 122.5, "r²SCAN-D4": 113.8, "ωB97M(2)": 112.7, "CCSD(T)": 108.0}, "agreement": "The 5 values agree on its sign. They span 15 kJ/mol, or 13% of ωB97M-V's.", "its_parts_kJ_per_mol": {"ωB97M-V electronic energy": 124.4, "spin–orbit shift": 0.0, "PBE0-D3(BJ) zero-point energy": -16.6, "heating to 298 K": 1.5}, "PBE0-D3(BJ)_entropy_at_298_K_J_per_mol_K": 162, "ωB97M-V_Gibbs_energy_at_1_bar_kJ_per_mol": {"298 K": 61, "500 K": 27, "700 K": -7}, "D3(BJ)_dispersion's_part_of_PBE0's_value_kJ_per_mol": 10.6}, "barrier": {"path": "One step, in the reactant's spin, in which a hydrogen moves from the ligand's β carbon to the centre, through a four-membered ring. No other mechanism was searched, and one may be faster.", "search": "It's the lowest found in 32 tries with the learned potential OrbMol-v2, refined in PBE0-D3(BJ). Only the potential's own saddle, which lies close by, was followed downhill to both sides.", "check_against_measurements": "This reaction counts as unchecked, as the check had too few cases like it. A check on 9 measured activation energies (of β-hydride elimination from alkyls of B, Al and Ga, and of the decay of SiH4, Si2H6 and GeH4) missed its marks, as only 5 gave a saddle in PBE0. With ωB97M-V added for such saddles, 9 of the same cases give one, and ωB97M-V is off by a mean of 10 kJ/mol (6.3%), and most on Si2H6, whose saddle lies under its products. Its changes between like molecules are 83% off, and too few are clear for a verdict.", "from_the_separate_reactants_to_the_saddle_without_tunnelling": {"enthalpy_at_298_K_kJ_per_mol": {"ωB97M-V": 282.4, "PBE0-D3(BJ)": 262.2, "r²SCAN-D4": 245.7, "ωB97M(2)": 282.6, "CCSD(T)": 268.1}, "agreement": "The 5 values agree on its sign. They span 37 kJ/mol, or 13% of ωB97M-V's.", "its_parts_kJ_per_mol": {"ωB97M-V electronic energy": 302.0, "spin–orbit shift": 0.0, "PBE0-D3(BJ) zero-point energy": -19.4, "heating to 298 K": -0.2}, "PBE0-D3(BJ)_entropy_at_298_K_J_per_mol_K": 7, "ωB97M-V_Gibbs_energy_at_1_bar_kJ_per_mol": {"298 K": 280, "500 K": 278, "700 K": 276}, "D3(BJ)_dispersion's_part_of_PBE0's_value_kJ_per_mol": 0.5}, "saddle_in_PBE0-D3(BJ)": {"imaginary_wavenumber_cm⁻¹": 1097, "breaking": [{"bond": "C–H", "length_Å": 1.381, "order": 0.45}, {"bond": "As–C", "length_Å": 2.655, "order": 0.56}], "forming": [{"bond": "As–H", "length_Å": 1.789, "order": 0.52}], "moving_hydrogen's_intrinsic_charge_e": 0.09, "centre's_intrinsic_charge_e": 0.37, "atoms_Å": "As 0.000 0.000 0.000; C 1.226 0.536 -2.407; C 1.324 -0.831 -2.146; H 0.635 1.075 -1.282; H 0.528 0.867 -3.170; H 2.134 1.130 -2.341; H 0.608 -1.538 -2.544; H 2.201 -1.249 -1.674; C -0.041 0.065 2.916; C -0.991 0.149 1.735; H 0.493 -0.888 2.932; H -0.565 0.163 3.870; H 0.713 0.856 2.875; H -1.531 1.100 1.735; H -1.744 -0.645 1.768; C -2.627 0.929 -0.996; C -1.634 -0.215 -1.098; H -3.017 1.042 0.017; H -3.483 0.763 -1.656; H -2.167 1.877 -1.282; H -2.091 -1.157 -0.782; H -1.310 -0.351 -2.129"}}, "rates": {"method": "Transition-state theory for this one path, with no tunnelling or recrossing. It's capped where the step or its reverse would outrun the collisions of hard spheres 5 Å across. It's the forward rate alone, in the high-pressure limit, so a small molecule at a reactor's pressure can be far slower, and a surface far faster. The rates aren't checked against measurements, and an error of 10 kJ/mol changes one 8-fold at 300 °C. The methods share their entropies, whose error can be tenfold too, and isn't in the spread.", "200 °C": {"log10_of_the_rate_per_s": {"ωB97M-V": -17.8, "PBE0-D3(BJ)": -15.5, "r²SCAN-D4": -13.7, "ωB97M(2)": -17.8, "CCSD(T)": -16.2}, "spread_across_methods_in_powers_of_ten": 4.1, "in_ωB97M-V": {"set_by": "the saddle", "ΔH_kJ_per_mol": 283, "log10_of_the_prefactor_of_exp(−ΔH/RT)_per_s": 13.5}}, "300 °C": {"log10_of_the_rate_per_s": {"ωB97M-V": -12.2, "PBE0-D3(BJ)": -10.4, "r²SCAN-D4": -8.9, "ωB97M(2)": -12.2, "CCSD(T)": -10.9}, "spread_across_methods_in_powers_of_ten": 3.4, "in_ωB97M-V": {"set_by": "the saddle", "ΔH_kJ_per_mol": 283, "log10_of_the_prefactor_of_exp(−ΔH/RT)_per_s": 13.6}}, "400 °C": {"log10_of_the_rate_per_s": {"ωB97M-V": -8.3, "PBE0-D3(BJ)": -6.7, "r²SCAN-D4": -5.5, "ωB97M(2)": -8.3, "CCSD(T)": -7.2}, "spread_across_methods_in_powers_of_ten": 2.9, "in_ωB97M-V": {"set_by": "the saddle", "ΔH_kJ_per_mol": 284, "log10_of_the_prefactor_of_exp(−ΔH/RT)_per_s": 13.7}}}, "species": [{"species": "AsEt3", "name": "triethylarsine", "formula": "C6H15As", "spin": "singlet", "starts_relaxed": {"by the learned potential": 32, "by DFT, until clearly higher": 3}, "in_PBE0-D3(BJ)": {"bonds_to_the_centre": [{"ligand": "Et", "count": 3, "distances_Å": {"As–C": 1.973}, "bond_order": 0.96, "relaxed_force_constant_N_per_m": 236, "ligand's_intrinsic_charge_e": -0.17}], "angles_degrees": {"C–As–C": [97]}, "centre's_charge_e": {"intrinsic": 0.51, "Bader": 0.85}, "dipole_moment_D": 1.09, "highest_filled_level_eV": -6.38, "orbital_gap_eV": 6.25, "zero_point_energy_kJ_per_mol": 517.4, "entropy_at_298_K_J_per_mol_K": 426, "strongest_harmonic_infrared_bands_[cm⁻¹,km/mol]": [[578, 29], [1494, 36], [3044, 169], [3109, 65], [3122, 105]], "atoms_Å": "As 0.000 0.000 0.000; C 1.709 -0.875 -2.191; C 1.211 -1.319 -0.828; H 0.887 -0.755 -2.900; H 2.402 -1.604 -2.619; H 2.231 0.082 -2.130; H 0.684 -2.275 -0.888; H 2.049 -1.449 -0.139; C 0.626 -1.063 2.639; C -0.471 -1.069 1.590; H 1.550 -1.504 2.259; H 0.334 -1.635 3.524; H 0.858 -0.046 2.964; H -1.389 -0.639 1.994; H -0.702 -2.086 1.262; C -2.827 0.333 -0.620; C -1.599 -0.439 -1.067; H -3.097 0.096 0.412; H -3.694 0.100 -1.243; H -2.659 1.411 -0.675; H -1.764 -1.519 -1.008; H -1.357 -0.202 -2.106"}}, {"species": "AsHEt2", "name": "diethylarsine", "formula": "C4H11As", "spin": "singlet", "starts_relaxed": {"by the learned potential": 32, "by DFT, until clearly higher": 3}, "in_PBE0-D3(BJ)": {"bonds_to_the_centre": [{"ligand": "H", "count": 1, "distances_Å": {"As–H": 1.525}, "bond_order": 0.97, "relaxed_force_constant_N_per_m": 271, "ligand's_intrinsic_charge_e": -0.05}, {"ligand": "Et", "count": 2, "distances_Å": {"As–C": 1.976}, "bond_order": 0.97, "relaxed_force_constant_N_per_m": 230, "ligand's_intrinsic_charge_e": -0.15}], "angles_degrees": {"C–As–C": [99], "C–As–H": [95]}, "centre's_charge_e": {"intrinsic": 0.35, "Bader": 0.82}, "dipole_moment_D": 1.18, "highest_filled_level_eV": -6.68, "orbital_gap_eV": 6.44, "zero_point_energy_kJ_per_mol": 366.6, "entropy_at_298_K_J_per_mol_K": 368, "strongest_harmonic_infrared_bands_[cm⁻¹,km/mol]": [[2153, 134], [3040, 63], [3105, 32], [3110, 29], [3129, 50]], "atoms_Å": "As 0.000 0.000 0.000; H 1.277 0.484 -0.678; C 1.673 -2.469 -0.038; C 0.847 -1.567 0.856; H 2.134 -3.278 0.536; H 2.473 -1.912 -0.530; H 1.066 -2.931 -0.818; H 1.454 -1.150 1.663; H 0.038 -2.122 1.339; C -1.875 -1.818 -1.248; C -0.744 -0.872 -1.609; H -2.659 -1.307 -0.686; H -2.334 -2.247 -2.142; H -1.520 -2.649 -0.634; H -1.104 -0.063 -2.248; H 0.048 -1.388 -2.152"}}, {"species": "C2H4", "name": "ethylene", "formula": "C2H4", "smiles": "C=C", "spin": "singlet"}], "run_times": ["search over shapes, conformers and spins, with the learned potential OrbMol-v2, 3 runs (6 to 22 atoms): 14 to 141 s each on 4 vCPUs (AMD EPYC).", "PBE0-D3(BJ) relaxations and vibrations, in the DFT code, 2 runs (16 to 22 atoms): 75 to 126 s each on 8 vCPUs (AMD EPYC).", "single points in four functionals, with PBE0's charges and bond orders, in the DFT code, 3 runs (16 to 22 atoms): 52 to 77 s each on 8 vCPUs (AMD EPYC).", "PBE0-D3(BJ) relaxations and vibrations, in the DFT code (6 atoms): 10 s on 4 vCPUs (AMD EPYC).", "single points in four functionals, with PBE0's charges and bond orders, in the DFT code (6 atoms): 17 s on 4 vCPUs (AMD EPYC).", "CCSD(T) in a triple-zeta basis, and MP2 in a quadruple-zeta one, in the DFT code, 2 runs (22 atoms): 159 to 191 s each on 32 vCPUs (AMD EPYC).", "CCSD(T) in a triple-zeta basis, and MP2 in a quadruple-zeta one, in the DFT code (16 atoms): 52 s on 16 vCPUs (AMD EPYC).", "CCSD(T) in a triple-zeta basis, and MP2 in a quadruple-zeta one, in the DFT code (6 atoms): 5 s on 4 vCPUs (AMD EPYC).", "search for the saddle point, with the learned potential OrbMol-v2 (22 atoms): 565 s on 4 vCPUs (AMD EPYC).", "PBE0-D3(BJ) saddle search and vibrations, in the DFT code (22 atoms): 61 s on 8 vCPUs (AMD EPYC)."]}